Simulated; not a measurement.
{"step": "ZrI* + H* → Zr* + HI*", "face": "D0₂₃-ZrAl₃(110)", "about": "Part of a network of reactions for the thermal atomic layer deposition of ZrAl3 on itself. The slab was cut from the crystal at rev-vdW-DF2's lattice (a = 4.007, c = 17.296 Å), and is 8.6 Å thick, with its lowest 57% of atoms held and Al outermost. In rev-vdW-DF2 it had the lowest surface energy of 26 endings of 5 low-index faces that aren't polar, each in its smallest cell, at chemical potentials midway between those of the film's equilibria with its two neighbouring solids. In rev-vdW-DF2's tests of this slab with Cl, CO and an adatom, a finer k-mesh than the energies' moved an energy of adsorption by up to 0.03 eV (1.9%), a wider cell (where the site was the same) by 0.01 eV (0.7%), and more held layers by 0.05 eV (3.6%), where the percentages are of those energies' mean size. The film is taken to be this form of the crystal, though it may grow in another, or be amorphous.", "method": "Plane-wave PAW DFT in our DFT code. rev-vdW-DF2 made the structures and vibrations, from starts that learned potentials proposed, and r²SCAN+rVV10, optB88-vdW and RPBE are single points on those structures. optB88-vdW is close kin to rev-vdW-DF2, so their agreement shows little, and RPBE has no dispersion, so it binds large fragments too weakly. A star marks what is adsorbed. Each fragment is alone in its cell on a clean face, where a film that grows is crowded and rough. Energies are electronic, with no zero-point energy unless they say so. The slab is Al66Zr18, with its lowest 48 atoms held, in a cell of 1.47 nm² by 25 Å, with a dipole correction. Its k-mesh is 2×2 shifted for structures and 3×3 shifted for energies, which are extrapolated from a Gaussian smearing of 0.2 eV. Each energy had a search for lower electronic states. rev-vdW-DF2's also tested for a magnet, and the other methods have spin only where it found one. Wavenumbers are with the slab held still, so by the reduced mass the stretch of a bond to one of its atoms is too low, by up to about half where that atom is much the lighter. Reactants and products are each at their lowest found, and apart, from runs that aren't among those timed here. Atoms count as bonded within 1.22 times the sum of their covalent radii plus 0.1 Å, and hollows of different stacking aren't told apart.", "search": "The learned potential PET-MAD began 36 scans and 80 guesses with the bonds half made, and refined the lowest. Another learned potential climbed from 32 copies of the lowest tops. DFT tried 2 of the lowest paths, and a lower one may exist. Moves between sites and conformers are taken to be faster than the step. One calculator jumped between all these structures, which is the likely cause of any warning on its trajectory's energy.", "known_errors": ["Against 15 barriers of small molecules on Ru, Rh, Ir and NiAl, derived from measurements (three are those of functionals that match molecular beams, one of them RPBE), the mean absolute error was 0.41 eV (46% of the mean size) in rev-vdW-DF2, 0.50 (55%) in r²SCAN+rVV10, 0.35 (39%) in optB88-vdW and 0.16 (18%) in RPBE. On average rev-vdW-DF2 put the 7 from the gas 0.56 eV (77%) too low, the 5 splittings on the surface 0.29 eV (31%) too low and the 3 recombinations 0.28 eV (22%) too high. In rev-vdW-DF2, 29 differences between them of over 0.2 eV (0.87 on average) were 58% off, and 86% had the right sign. So rev-vdW-DF2 missed our pass mark (0.2 eV and 25%, with differences under 50% off and 85% right in sign). RPBE met it. Trends between faces are barely tested. No measured case had a halogen, a precursor or a large ligand, or was on Mo or a silicide.", "In all 26 whole reactions that were checked against tabulated enthalpies (of metal halides, carbonyls and RuO₄), all four methods put the way from the gaseous precursor to the film too far uphill, by a mean 1.6 to 1.9 eV a molecule (47% to 57% of the mean size). Their spread doesn't show this error, and how it's shared among the steps is unknown.", "A random 162 steps were searched again on PET-MAD alone, about three times as hard and from another seed. In rev-vdW-DF2 its top was over 0.1 eV lower (about 14% of a typical barrier) in 24, and that much higher in 11. Only 10 of the lower ones were converged saddles that lead to the products, and those were at most 0.5 eV lower.", "As a test of the program alone, VASP made r²SCAN+rVV10 single points on the same structures for 1099 steps of smaller fragments without spin. Its barriers differed from our DFT code's by a mean 0.004 eV (0.6% of their mean size), and by at most 0.03."], "outcome": "In DFT a rough band between a minimum of the reactants and one of the products showed no saddle above both, so the top is the highest minimum on it.", "top_above_the_reactants_eV": {"rev-vdW-DF2": 2.55, "r²SCAN+rVV10": 2.72, "optB88-vdW": 2.6, "RPBE": 2.54, "range": "0.18 eV, 7% of their mean size (0.17 eV without RPBE)"}, "reaction_energy_eV": {"rev-vdW-DF2": 2.49, "r²SCAN+rVV10": 2.68, "optB88-vdW": 2.56, "RPBE": 2.51, "range": "0.19 eV, 7% of their mean size (0.19 eV without RPBE)", "signs": "agree"}, "rates": {"about": "By transition-state theory, at kT/h over the highest in free energy of the top and the two sides, with no tunnelling, diffusion or count of equivalent paths. Where two fragments meet, a constant is per site, and is to be multiplied by both coverages. The adsorbate's atoms vibrate harmonically on a rigid slab, with imaginary modes and those under 50 cm⁻¹ raised to that, which understates the entropy of what is loosely bound.", "°C": [200, 300, 400], "forward": {"rev-vdW-DF2_zero_point_change_to_the_top_eV": -0.04, "rev-vdW-DF2_prefactor_over_the_top_at_300_°C_per_s": "8.4e+13", "log10_rate_constant_per_s": {"rev-vdW-DF2": [-13.0, -8.2, -4.8], "r²SCAN+rVV10": [-14.8, -9.6, -6.0], "optB88-vdW": [-13.6, -8.6, -5.2], "RPBE": [-12.9, -8.1, -4.7], "range": [1.9, 1.5, 1.3], "range_without_RPBE": [1.8, 1.4, 1.2]}}, "backward": {"rev-vdW-DF2_zero_point_change_to_the_top_eV": 0.01, "rev-vdW-DF2_prefactor_over_the_top_at_300_°C_per_s": "2.2e+13", "log10_rate_constant_per_s": {"rev-vdW-DF2": [12.6, 12.8, 12.9], "r²SCAN+rVV10": [12.8, 12.9, 13.1], "optB88-vdW": [12.7, 12.9, 13.0], "RPBE": [12.8, 13.0, 13.1], "range": [0.2, 0.2, 0.2], "range_without_RPBE": [0.2, 0.1, 0.2]}}}, "in_rev-vdW-DF2": {"apart": {"ZrI*": "Zr to 5 Al", "H*": "H to 2 Al", "Zr*": "Zr to 5 Al and 2 Zr", "HI*": "no bond to the slab"}, "along_the_path": {"before": {"eV_against_the_top_on_the_structures_mesh": -2.23, "parting_Zr1–I2_Å": 2.73, "forming_I2–H3_Å": 4.78, "bonded": "Zr to 5 Al; H to 2 Al and 1 Zr"}, "top": {"eV_against_the_top_on_the_structures_mesh": 0.0, "parting_Zr1–I2_Å": 5.84, "forming_I2–H3_Å": 1.7, "bonded": "Zr to 5 Al and 2 Zr"}, "after": {"eV_against_the_top_on_the_structures_mesh": 0.0, "parting_Zr1–I2_Å": 5.84, "forming_I2–H3_Å": 1.7, "bonded": "Zr to 5 Al and 2 Zr"}}, "at_the_top": {"bonds_to_the_slab_Å": {"Zr1–Al(s)": [2.68, 2.8, 2.81, 2.85, 2.86], "Zr1–Zr(s)": [3.85, 3.85]}, "own_bonds_Å": {"I2–H3": 1.7}, "bader_charge_e": 0.4, "bader_charges_e": {"Zr1": 0.59, "I2": -0.09, "H3": -0.1}, "work_function_eV": {"clean": 4.21, "with_it": 4.01}, "d_band_centre_of_the_bonded_atoms_when_clean_eV": 1.24, "largest_move_of_a_slab_atom_Å": 0.42, "wavenumbers_cm-1": "8 11 36 114 148 177 194 268 1556", "structure_Å": "Zr1 0.00 0.00 1.14; I2 4.09 3.68 3.13; H3 4.56 3.23 1.56; Zr(s) -2.09 -1.92 -1.46; Zr(s) 1.87 2.11 -1.48; Al(s) -0.04 0.03 -1.54; Al(s) -2.56 0.52 0.12; Al(s) -0.57 2.54 0.12; Al(s) 0.49 -2.49 -0.18; Al(s) 2.48 -0.45 -0.19"}}, "run_times": ["a search for a fragment's poses with the learned potential PET-MAD (86 atoms): 173 s on 16 vCPUs (AMD EPYC).", "a search for a step's saddles with the learned potential PET-MAD (87 atoms): 3,525 s on 16 vCPUs (AMD EPYC).", "rev-vdW-DF2 search for a saddle and its ends in our DFT code, with the learned potential PET-MAD choosing the steps, 2 runs (87 atoms): 1,596 to 2,758 s each on 16 vCPUs (AMD EPYC, Intel Xeon).", "rev-vdW-DF2 relaxation of a slab in our DFT code (84 atoms): 34 s on 16 vCPUs (Intel Xeon).", "rev-vdW-DF2 single point on a slab in our DFT code, with a search for lower electronic states, 3 runs (84 to 87 atoms): 63 to 272 s each on 16 vCPUs (AMD EPYC, Intel Xeon).", "r²SCAN+rVV10 single point on a slab in our DFT code, with a search for lower electronic states, 2 runs (84 to 87 atoms): 99 to 153 s each on 16 vCPUs (AMD EPYC, Intel Xeon).", "optB88-vdW single point on a slab in our DFT code, with a search for lower electronic states, 2 runs (84 to 87 atoms): 56 to 85 s each on 16 vCPUs (AMD EPYC, Intel Xeon).", "RPBE single point on a slab in our DFT code, with a search for lower electronic states, 2 runs (84 to 87 atoms): 31 to 58 s each on 16 vCPUs (AMD EPYC, Intel Xeon).", "searches for saddles and their ends with a learned potential, and not DFT (87 atoms): 37 s on one shared H100.", "rev-vdW-DF2 force constants of an adsorbate by finite differences in our DFT code (87 atoms): 187 s on 16 vCPUs (AMD EPYC)."]}